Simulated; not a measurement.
{"formula": "YbZr2Ru3", "space_group": "P4/mmm", "property": "Bader charges", "method": {"name": "r²SCAN, with Bader's analysis of the density", "program": "our DFT code", "known_error": "In our tests on over 100 crystals, our DFT code's and VASP's mean charges of an element differed by 0.01 e in the median, and by about 0.3 e at most, in perchlorates, where our DFT code's match a calculation with all the electrons."}, "notes": ["Sites are numbered by element in the order of the structure's list, and are given only where an element's atoms differ by 0.05 e or more.", "A Bader charge is not an oxidation state: in a salt it's usually smaller, and in an alloy it also counts how the atoms share the space.", "Our own script averages the atoms' charges, and gives any maximum of the density on a bond between two like atoms of a non-metal or metalloid to those atoms.", "Electrons between the atoms, as in an electride, count as an atom's unless the density has a maximum there.", "The values leave out spin–orbit coupling.", "The remaining notes are on the crystal's structure and ground state.", "r²SCAN binds trivalent Yb too weakly, by about 0.6 eV for each Yb atom beyond its usual error, and divalent YbCl₂ by 0.4, in our tests against measurement. It also puts Yb's filled 4f levels too high, which narrows the gap of a compound of divalent Yb or closes it.", "r²SCAN can give a metal moments that are too large, or that the real one lacks, and can choose the wrong order."], "caution": "The crystal's structure or ground state is in some doubt; see the notes after the results.", "structure": {"cell": {"a": 3.272, "c": 9.952}, "sites": [["Yb", "1a", 0, 0, 0], ["Zr", "2g", 0, 0, 0.3339], ["Ru", "1d", 0.5, 0.5, 0.5], ["Ru", "2h", 0.5, 0.5, 0.1829]], "relaxed_in": "r²SCAN", "starting_structure": "a guess, made by putting other elements into another crystal's structure, and relaxing or resizing it with learned potentials"}, "values": {"mean_charges_e": {"Yb": 1.3, "Zr": 1.55, "Ru": -1.47}, "charges_of_unlike_sites_e": {"Ru1": -1.43, "Ru2": -1.49}, "mean_basin_volumes_Å3": {"Yb": 14.4, "Zr": 13.0, "Ru": 22.1}}, "ground_state": {"method": "r²SCAN", "program": "our DFT code", "energy_above_hull_meV_per_atom": 3, "magnetic_order": "antiferromagnetic", "kind_of_order_is_decided_in_this_method": false}, "notes_on_the_results": {"notes": ["The remaining notes are on the crystal's structure and ground state.", "The magnetic order is undecided, since the lowest states are too close to rank with confidence."]}, "run_times": {"this_property": ["Our DFT code, r²SCAN single point with Bader charges (24 atoms, 216 k-points, spin-polarised): 5.5 min on 16 vCPUs (Intel Xeon)."]}}